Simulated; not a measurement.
{"formula": "AuIn2", "space_group": "Fm-3m", "property": "relaxed structure and ground state", "method": {"name": "BLYP", "program": "dft", "in_general": "The crystal is relaxed with density functional theory in a plane-wave PAW code, using BLYP, a GGA functional, with spin. DFT starts from a learned potential's guess (PET-MAD or PET-OMat) where that lies near the starting structure, and from the starting structure too where the guess goes far. A few collinear magnetic orders are tried wherever a moment survives, and the relaxation keeps the starting symmetry unless such an order lowers it. All this is at 0 K, for perfectly ordered crystals, without zero-point energy, spin–orbit coupling, a Hubbard U or long-range dispersion forces."}, "structure": {"cell": {"a": 6.94}, "sites": [["Au", "4a", 0, 0, 0], ["In", "8c", 0.25, 0.25, 0.25]], "relaxed_in": "BLYP", "starting_structure": "a measured one from the Crystallography Open Database", "before_relaxation": {"space_group": "Fm-3m", "cell": {"a": 6.502}, "sites": [["Au", "4a", 0, 0, 0], ["In", "8c", 0.25, 0.25, 0.25]]}}, "values": {"volume_Å3_per_atom": 27.86, "density_g_per_cm3": 8.48, "formation_energy_eV_per_atom": -0.294, "band_gap_eV": 0.0, "magnetic_order": "none"}, "measured": ["Measured at an unlisted temperature: a = 6.502 Å (Wyckoff, Crystal Structures, volume 1, 1963; COD 9009001). The relaxed volume is 21.6% larger."], "notes_on_the_results": {"notes": ["Relaxed AuIn₂: space group Fm-3m, 3 atoms in the primitive cell, 27.86 Å³ per atom, 8.48 g/cm³", "Neighbours: Au has 8 In at 3.01 Å [cube]. In has 4 Au at 3.01 Å and 6 In at 3.47 Å.", "Formation energy: −0.294 eV per atom, from fcc Au (space group Fm-3m) and tetragonal In (space group I4/mmm).", "Magnetism: no moments. No lower state came from starting with parallel spins.", "Band gap (BLYP): none, so it is a metal. The density of states at the Fermi level, averaged over about 0.1 eV, is 0.40 per eV per atom."]}, "run_times": {"this_calculation": ["BLYP single point, 4 runs (3 atoms): from 1 s (7×7×7 k-mesh, light settings) to 3 s (7×7×7 k-mesh, spin-polarised, light settings) on 4 vCPUs, summing to 8 s.", "BLYP relaxation, 2 runs (3 atoms): 5 s (8×8×8 k-mesh, 5 steps) and 16 s (14×14×14 k-mesh, 4 steps) on 4 vCPUs.", "BLYP single point with band energies (3 atoms, 8×8×8 k-mesh, bands at 108 k-points): 2 s on 4 vCPUs (AMD EPYC).", "Together these used 2.1 vCPU-minutes."]}}